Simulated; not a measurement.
{"series": "Loss of C4H6 from Co(C4H6)Z as a neutral molecule, in the gas", "what_changes": "the ligand Z, which stays", "about": "These values are gathered from the members' own records, and the series may have further members that aren't given here. A pair of members is compared in the methods that have both. The methods disagree on it if two put it in opposite orders, each by more than any stated margin, and it's otherwise too close to tell if one is within that margin. Signs are counted likewise. A percentage is null where the mean size is within the margin. Agreement between methods doesn't show that they're right.", "quantities": [{"quantity": "the reaction's enthalpy at 298 K, in kJ/mol", "methods_and_checks": ["Single points, in Gaussian bases, on PBE0-D3(BJ) structures, with shared vibrational and spin–orbit terms. CCSD(T) is in a triple-zeta basis, with MP2's correction to quadruple zeta. A member may never have been made. The check that follows covers only the members that are marked as within it. On 25 measured binding enthalpies of neutral ligands (mostly CO on transition metals, and amines and ethers on group 13), ωB97M-V is off by a mean of 13 kJ/mol (12%), and misses the marks that were set beforehand."], "members": [{"member": "CoCp(C4H6) (Z = Cp)", "note": "ωB97M-V's reaction energy is 89 kJ/mol below CCSD(T)'s 319 (both electronic), so the main value is unsure. CCSD(T) is unsure for CoCp(C4H6), whose T1 diagnostic is 0.045. The DFT code warned of CoCp in CCSD(T) (reference not lowest), so that method's value is less sure. Its own record has more doubts.", "ωB97M-V": 216.7, "PBE0-D3(BJ)": 230.1, "r²SCAN-D4": 306.8, "ωB97M(2)": 413.7, "CCSD(T)": 305.8}, {"member": "Co(MeCp)(C4H6) (Z = MeCp, methylcyclopentadienyl)", "note": "ωB97M-V's reaction energy is 90 kJ/mol below CCSD(T)'s 328 (both electronic), so the main value is unsure. CCSD(T) is unsure for Co(MeCp)(C4H6), whose T1 diagnostic is 0.044. The DFT code warned of Co(MeCp) in CCSD(T) (reference not lowest), so that method's value is less sure. Its own record has more doubts.", "ωB97M-V": 227.6, "PBE0-D3(BJ)": 240.5, "r²SCAN-D4": 316.1, "ωB97M(2)": 427.5, "CCSD(T)": 317.6}, {"member": "Co(acac)(C4H6) (Z = acac, acetylacetonato)", "note": "ωB97M-V's reaction energy is 35 kJ/mol below CCSD(T)'s 228 (both electronic), so the main value is unsure. In ωB97M-V, Co(acac)(C4H6) is a mixture of spins (⟨S²⟩ is 2.16, against 2.00 for a pure triplet), and its energy isn't corrected for that. The methods disagree on the spin of Co(acac)(C4H6): the singlet is lower in ωB97M(2). Every value is for the triplet. CCSD(T) is unsure for Co(acac), whose T1 diagnostic is 0.045. The DFT code warned of Co(acac) in CCSD(T) (reference not lowest), so that method's value is less sure. ", "ωB97M-V": 187.9, "PBE0-D3(BJ)": 201.7, "r²SCAN-D4": 231.9, "ωB97M(2)": 218.4, "CCSD(T)": 222.8}], "agreement": {"margin": 4.0, "all methods": {"on_each_member's_sign": {"agree": 3, "disagree": 0}, "on_each_pair's_order": {"agree": 3, "disagree": 0}}, "PBE0-D3(BJ) against ωB97M-V": {"on_each_member's_sign": {"agree": 3, "disagree": 0}, "on_each_pair's_order": {"agree": 3, "disagree": 0}, "mean_difference": 13.4, "mean_absolute_difference_as_percent_of_the_mean_size": 6.3, "mean_absolute_difference_in_changes_between_members_as_percent_of_their_mean_size": 2.3}, "r²SCAN-D4 against ωB97M-V": {"on_each_member's_sign": {"agree": 3, "disagree": 0}, "on_each_pair's_order": {"agree": 3, "disagree": 0}, "mean_difference": 74.2, "mean_absolute_difference_as_percent_of_the_mean_size": 35.2, "mean_absolute_difference_in_changes_between_members_as_percent_of_their_mean_size": 116.1}, "ωB97M(2) against ωB97M-V": {"on_each_member's_sign": {"agree": 3, "disagree": 0}, "on_each_pair's_order": {"agree": 3, "disagree": 0}, "mean_difference": 142.0, "mean_absolute_difference_as_percent_of_the_mean_size": 67.6, "mean_absolute_difference_in_changes_between_members_as_percent_of_their_mean_size": 426.7}, "CCSD(T) against ωB97M-V": {"on_each_member's_sign": {"agree": 3, "disagree": 0}, "on_each_pair's_order": {"agree": 3, "disagree": 0}, "mean_difference": 71.3, "mean_absolute_difference_as_percent_of_the_mean_size": 33.9, "mean_absolute_difference_in_changes_between_members_as_percent_of_their_mean_size": 138.8}}}]}